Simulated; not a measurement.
{"formula": "Ni3P2", "space_group": "C2/m", "property": "surface energy and work function", "of": {"face": "(2 0 1)", "termination": "Ni, with P at 0.68 Å beneath it as cut"}, "method": {"name": "r²SCAN on a slab", "program": "dft", "known_error": "In our r²SCAN tests, work functions were 0.2 eV too low on average and up to 0.7 (37 faces of 16 crystals), and five elements' mean surface energies within 21% of measurement; compounds' are untested."}, "notes": ["The slab has no spin, so any moment that Ni would take up at the face is left out.", "The surface stress is rough: in our test on one face of a metal, it went from 0.8 to 1.9 N/m with the mesh and the thickness.", "The slab is bare and stoichiometric. A learned potential (PET-OMat) chose its cut and starting positions, from which r²SCAN relaxed it. A reconstruction may have been missed, and no other thickness was tried."], "structure": {"cell": {"a": 7.399, "b": 3.484, "c": 4.537, "beta": 91.31}, "sites": [["Ni", "2a", 0, 0, 0], ["Ni", "4i", 0.2909, 0, 0.732], ["P", "4i", 0.4012, 0, 0.2724]], "relaxed_in": "r²SCAN", "starting_structure": "a calculated one from the Alexandria database", "slab": {"atoms": 30, "thickness_A": 17.0, "surface_cell": {"a": 3.48, "b": 6.17, "gamma": 106.4}}}, "values": {"surface_energy_J_per_m2": 0.95, "work_function_eV": 4.83, "tensile_surface_stress_averaged_over_directions_N_per_m": -1.2, "outer_atoms_move_out_from_slab_middle_A": {"Ni": -0.47}}, "ground_state": {"method": "r²SCAN", "program": "dft", "energy_above_hull_meV_per_atom": 73, "magnetic_order": "none"}, "notes_on_the_results": {"notes": ["The cut breaks 19.4 Ni–Ni (2.61 Å), 19.4 Ni–P (2.28 to 2.57 Å) and 4.8 P–P (2.50 Å) bonds per nm², for the two new faces together."]}, "run_times": {"this_property": ["The learned potential PET-OMat, first guess at the structure, which DFT may not use (5 atoms): 11 s on 4 vCPUs (AMD EPYC).", "The learned potential PET-OMat, screening and relaxations of candidate slabs, 4 runs (at most 112 atoms): from 24 s (1 face) to 3.9 min (14 faces) on 16 vCPUs (AMD EPYC), summing to 6.5 min.", "r²SCAN relaxation in a fixed cell, 3 runs (cell with vacuum): from 17 s (15 atoms, 121 k-points, 5 steps) to 56 s (40 atoms, 44 k-points, 6 steps) on 16 vCPUs, summing to 2.1 min.", "r²SCAN single point, 6 runs: from 13 s (5 atoms, 3,840 k-points) to 92 s (30 atoms, 144 k-points, cell with vacuum) on 16 vCPUs, summing to 3.4 min.", "Together these used 3.2 vCPU-hours.", "These runs were for 3 cuts of its faces together."]}}